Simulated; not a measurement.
{"formula": "BiTi2TaO8", "space_group": "C2/m", "property": "orbital make-up of the electronic states", "method": {"name": "r²SCAN, with Löwdin's projections of the states", "program": "our DFT code", "known_error": "In our tests on 61 crystals, our DFT code and VASP agreed within 0.05 eV on a centre and 1 point on a share nine times in ten, but another choice of orbitals often changes a share by 10 to 60% of itself, and typically moves a centre by 0.1 eV, or by 0.3 for an early metal's d and 0.7 for a metal's p."}, "notes": ["Our DFT code projects the states on free atoms' orbitals, made orthogonal by Löwdin's method, and our own script averages over energy, so counts and shares are approximate.", "A shell's centre is the mean energy of the middle 80% of its filled states, over all its element's atoms, and its marks are the means around their 10% and 90% points. Its count includes its share of the bonds, so a formally empty shell has one too.", "What a shell has below the lowest energy that is counted, as in the 2s bands of N, O and F, is left out, so its count can be short.", "Energies are from the valence-band top, and states are counted down to −12 eV, or −17 for Bi 6s. A shell may have gaps between its marks, so its centre is a mean and needn't be a level. Weight in a distant band can pull a mark far out, and the centre too.", "The shares of the highest filled and the lowest empty state are means over any states that are degenerate with them. Those within 0.3 eV can differ, since a flatter band nearby can outweigh that state.", "The rest of the states lies in shells that aren't named, such as most elements' outer s, or in no orbital, as between the atoms. Most metals' empty p shells aren't projected on, so their neighbours' counts and shares take in part of that weight.", "These states are calculated without spin–orbit coupling, which would split Bi 6p and Ta 5d."], "values": {"filled_shells": {"Bi 6s": {"electrons_per_atom": 1.8, "centre_eV": -8.05, "lower_mark_eV": -10.0, "upper_mark_eV": -0.7}, "Bi 6p": {"electrons_per_atom": 1.1, "centre_eV": -4.64, "lower_mark_eV": -5.7, "upper_mark_eV": -2.5}, "Ti 3d": {"electrons_per_atom": 2.0, "centre_eV": -3.74, "lower_mark_eV": -5.4, "upper_mark_eV": -1.9}, "Ta 5d": {"electrons_per_atom": 2.3, "centre_eV": -4.5, "lower_mark_eV": -5.8, "upper_mark_eV": -2.2}, "O 2p": {"electrons_per_atom": 4.9, "centre_eV": -3.16, "lower_mark_eV": -5.3, "upper_mark_eV": -1.3}}, "shares_within_0.3_eV_of_the_valence_band_top_percent": {"O 2p": 72, "Bi 6s": 19, "Ti 3d": 5, "Ta 5d": 1, "the rest": 3}, "shares_within_0.3_eV_of_the_conduction_band_bottom_percent": {"Ti 3d": 71, "Ta 5d": 17, "O 2p": 7, "Bi 6p": 2, "the rest": 3}, "shares_of_the_highest_filled_state_percent": {"O 2p": 73, "Bi 6s": 20, "Ti 3d": 4, "the rest": 3}, "shares_of_the_lowest_empty_state_percent": {"Ti 3d": 72, "Ta 5d": 24, "O 2p": 3, "the rest": 2}}, "structure": {"cell": {"a": 7.212, "b": 6.452, "c": 6.64, "beta": 96.25}, "sites": [["Bi", "2a", 0, 0, 0], ["Ti", "4i", 0.4474, 0, 0.7638], ["Ta", "2c", 0, 0, 0.5], ["O", "4i", 0.2749, 0, 0.5401], ["O", "4i", 0.3258, 0, 0.9872], ["O", "8j", -0.0022, 0.2131, 0.2819]], "relaxed_in": "r²SCAN", "starting_structure": "a calculated one from the Alexandria database"}, "ground_state": {"method": "r²SCAN", "program": "our DFT code", "energy_above_hull_meV_per_atom": 114, "magnetic_order": "none"}, "notes_on_the_results": {"notes": ["The remaining notes are on the crystal's structure and ground state.", "Without spin–orbit coupling, a wide gap in r²SCAN of an oxide of Bi is typically within about 10% of the measured edge of absorption."]}, "run_times": {"this_property": ["Our DFT code, r²SCAN single point with density of states (12 atoms, 144 k-points, 1,296-point k-mesh for the density of states): 20 s on 16 vCPUs (AMD EPYC)."]}}